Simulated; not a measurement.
{"formula": "Mg3CuAl3Si2", "space_group": "P-62m", "property": "optical response and colour of a metal", "method": {"name": "r²SCAN", "program": "dft", "known_error": "In our tests on 21 metals, its reflectance near 633 nm missed the measured one by 4 percentage points in the median, but by 19 to 28 in copper, TiN and AuAl₂, and in an earlier test by 38 in VN."}, "notes": ["The spectrum is that of independent particles, without local fields or spin–orbit coupling. The free electrons' damping isn't calculated, but taken as 0.1 eV. The transitions between bands are smeared by 0.1 eV, and their lifetimes, which would smooth peaks and dips, are left out.", "A reflectance is a flat surface's at normal incidence, and the colour is that of its mirror reflection in daylight. They and ε are means over polarisations. The film is free-standing and has that mean ε, and the sunlight is AM1.5G. The sphere is far smaller than the wavelength, and a value for a range is a mean over photon energy. The dip is the lowest clear local minimum from 390 to 750 nm, and its place is only rough.", "The lowest plasmon is taken as the first energy at which ε₁ rises through zero with an ε₂ under 2, or under 5 if that zero is sharp. The strongest peak of energy loss can lie far higher. Over 8 eV ε₁ often grazes zero, so the plasmon can be many eV wide, and another zero could have counted. Its energy hasn't been tested against measurement."], "values": {"unscreened_plasma_energy_of_free_electrons_eV": 4.44, "least_unscreened_plasma_energy_over_polarisations_eV": 4.35, "polarisation_of_plasmon_and_onset": "none, as they are those of the mean ε", "lowest_plasmon_eV": 15.33, "interband_onset_eV": null, "reflectance_percent": {"450 nm": 66, "550 nm": 57, "633 nm": 67, "650 nm": 69}, "permittivity_at_633_nm": {"ε1": -3.6, "ε2": 43}, "dip_in_reflectance": {"wavelength_nm": 560, "reflectance_percent": 57}, "interband_ε2": {"0.5 eV": 24, "0.75 eV": 17, "1 eV": 12, "1.25 eV": 42, "1.5 eV": 39, "2 eV": 39, "3 eV": 27, "5 eV": 5.4}, "plasmonic_quality_−ε1/ε2_at_633_nm": 0.08, "colour_CIELAB": {"L*": 81, "a*": 7, "b*": -5, "C*": 9}, "sunlight_absorbed_by_an_opaque_piece_percent": 38, "daylight_through_a_10_nm_film_percent": 11, "width_of_hyperbolic_range_eV": 0.0, "absorption_of_a_small_sphere_in_water_um2_per_um3": {"400 to 700 nm": 8.0, "700 to 1350 nm": 2.3}, "mean_interband_ε2_from_800_to_2500_nm": 26}, "structure": {"cell": {"a": 6.608, "c": 3.998}, "sites": [["Mg", "3f", 0.4044, 0, 0], ["Cu", "1a", 0, 0, 0], ["Al", "3g", 0.757, 0, 0.5], ["Si", "2d", "1/3", "2/3", 0.5]], "relaxed_in": "r²SCAN", "starting_structure": "a calculated one from the Alexandria database"}, "ground_state": {"method": "r²SCAN", "program": "dft", "energy_above_hull_meV_per_atom": 36, "magnetic_order": "none"}, "notes_on_the_results": {"notes": ["The free electrons' plasma energy is 4.44 eV (4.3 across c and 4.6 along c). The mean ε₁ first rises through zero at 0.78 eV, but with an ε₂ of 19 that is too damped to count as a plasmon. The lowest zero that is sharp, or has little loss, is the plasmon at 15.33 eV.", "Up to 8 eV, the mean ε₂ of the transitions between bands has local peaks of 24 at 0.6 eV and 52 at 1.8 eV. It is already over 1 at 0.3 eV, the lowest energy that is looked at, so no onset is given. A clear window, in which it stays under 1 just above the plasmon, is looked for only where the plasmon lies under 5 eV.", "At 633 nm, depending on the polarisation, it reflects 69% across c and 63% along c, a contrast of 6 points.", "Between 0.5 and 5 eV, a small sphere of it in water absorbs with its most prominent peak at 2.10 eV, where its cross-section for each volume is 11 μm² per μm³ and ε is −1.9 + 9.0i for the polarisation that absorbs most. By 5 eV that cross-section has risen further, to 52. The sphere's plasmon needs ε₁ near −3.5 and a small ε₂.", "From 2.15 eV to 3.00 eV, ε₁ is negative for one polarisation and positive for another, and that is the widest of several such stretches. But to count as hyperbolic it has to be larger in size than ε₂ in both, and no such range is 0.05 eV wide. Within that stretch it comes nearest at 2.75 eV, where ε is −17 + 32i across c and 17 + 31i along c."]}, "run_times": {"this_property": ["r²SCAN single point with independent-particle optics (9 atoms, 539 k-points, 81 bands, k·p interpolation between the k-points): 61 s on 4 vCPUs (AMD EPYC)."]}}